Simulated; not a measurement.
{"formula": "C10H7NO2", "space_group": "P-1", "property": "electric field gradients and quadrupole couplings", "method": {"name": "r²SCAN+rVV10", "program": "dft", "known_error": "In our tests on 74 crystals, 83 quadrupole couplings of various elements lay typically 10% from the measured ones, and within 25% four times in five, though small ones can be far off."}, "notes": ["The gradients are for atoms at rest. Vzz is the tensor's principal value of largest size. A coupling is the size of eQVzz/h, for the isotope's tabulated quadrupole moment Q (Stone, IAEA, INDC(NDS)-0833, 2021). A site's number counts its element's sites in the structure's order.", "Our tests had no ²H, and no ¹⁴N in a molecule. Where water or a CH₃, NH₃ or NH₄ group turns, a measured coupling is an average, and can be far smaller."], "caution": "Some of these results are doubtful; see the notes after them.", "values": {"sites": {"C1": {"Vzz_1e21_V_per_m2": 3.06, "asymmetry": 0.12}, "C2": {"Vzz_1e21_V_per_m2": 2.56, "asymmetry": 0.42}, "C3": {"Vzz_1e21_V_per_m2": -3.68, "asymmetry": 0.37}, "C4": {"Vzz_1e21_V_per_m2": 2.91, "asymmetry": 0.94}, "C5": {"Vzz_1e21_V_per_m2": 3.23, "asymmetry": 0.18}, "C6": {"Vzz_1e21_V_per_m2": 2.56, "asymmetry": 0.62}, "C7": {"Vzz_1e21_V_per_m2": 3.08, "asymmetry": 0.19}, "C8": {"Vzz_1e21_V_per_m2": 3.12, "asymmetry": 0.17}, "C9": {"Vzz_1e21_V_per_m2": 3.4, "asymmetry": 0.06}, "C10": {"Vzz_1e21_V_per_m2": 3.22, "asymmetry": 0.04}, "H1": {"Vzz_1e21_V_per_m2": 2.91, "asymmetry": 0.05, "isotope": "2H", "quadrupole_coupling_size_MHz": 0.201, "highest_NQR_line_MHz": 0.154}, "H2": {"Vzz_1e21_V_per_m2": 2.78, "asymmetry": 0.07, "isotope": "2H", "quadrupole_coupling_size_MHz": 0.192, "highest_NQR_line_MHz": 0.148}, "H3": {"Vzz_1e21_V_per_m2": 2.9, "asymmetry": 0.06, "isotope": "2H", "quadrupole_coupling_size_MHz": 0.201, "highest_NQR_line_MHz": 0.154}, "H4": {"Vzz_1e21_V_per_m2": 2.82, "asymmetry": 0.07, "isotope": "2H", "quadrupole_coupling_size_MHz": 0.195, "highest_NQR_line_MHz": 0.149}, "H5": {"Vzz_1e21_V_per_m2": 2.88, "asymmetry": 0.04, "isotope": "2H", "quadrupole_coupling_size_MHz": 0.199, "highest_NQR_line_MHz": 0.151}, "H6": {"Vzz_1e21_V_per_m2": 2.74, "asymmetry": 0.09, "isotope": "2H", "quadrupole_coupling_size_MHz": 0.19, "highest_NQR_line_MHz": 0.146}, "H7": {"Vzz_1e21_V_per_m2": 2.86, "asymmetry": 0.06, "isotope": "2H", "quadrupole_coupling_size_MHz": 0.198, "highest_NQR_line_MHz": 0.151}, "O1": {"Vzz_1e21_V_per_m2": 13.1, "asymmetry": 0.37, "isotope": "17O", "quadrupole_coupling_size_MHz": 8.11, "highest_NQR_line_MHz": 2.37}, "O2": {"Vzz_1e21_V_per_m2": -14.3, "asymmetry": 0.02, "isotope": "17O", "quadrupole_coupling_size_MHz": 8.85, "highest_NQR_line_MHz": 2.65}, "N": {"Vzz_1e21_V_per_m2": -9.64, "asymmetry": 0.44, "Vzz_axis": "at 47° to its shortest bond (to C)", "isotope": "14N", "quadrupole_coupling_size_MHz": 4.76, "highest_NQR_line_MHz": 4.1}}}, "structure": {"cell": {"a": 5.388, "b": 7.044, "c": 10.239, "alpha": 85.42, "beta": 83.71, "gamma": 81.76}, "sites": [["C", "2i", 0.0163, 0.3319, 0.1427], ["C", "2i", 0.0418, 0.2706, 0.3781], ["C", "2i", 0.0813, 0.8244, 0.1912], ["C", "2i", 0.1342, 0.1642, 0.6119], ["C", "2i", 0.1499, 0.2551, 0.2471], ["C", "2i", 0.1775, 0.0788, 0.8145], ["C", "2i", 0.1928, 0.1833, 0.48], ["C", "2i", 0.2043, 0.632, 0.5994], ["C", "2i", 0.2268, 0.5719, 0.8334], ["C", "2i", 0.3348, 0.553, 0.7044], ["H", "2i", 0.1003, 0.3153, 0.0426], ["H", "2i", 0.2562, 0.0159, 0.9035], ["H", "2i", 0.2916, 0.619, 0.4997], ["H", "2i", 0.3389, 0.179, 0.2297], ["H", "2i", 0.3345, 0.5136, 0.9143], ["H", "2i", 0.3821, 0.1187, 0.4471], ["H", "2i", 0.5232, 0.4762, 0.6873], ["O", "2i", 0.0961, 0.7712, 0.3241], ["O", "2i", 0.2572, 0.791, 0.1091], ["N", "2i", 0.2985, 0.0736, 0.6979]], "relaxed_in": "r²SCAN+rVV10", "starting_structure": "a measured one from the Crystallography Open Database"}, "ground_state": {"method": "r²SCAN+rVV10", "program": "dft", "energy_above_hull_meV_per_atom": 269, "magnetic_order": "none"}, "notes_on_the_results": {"notes": ["By Löwdin's projections, N's p orbital along the axis of Vzz holds 1.59 electrons, and the two across it 1.12 each on average. These counts move charge from anions to cations, so they compare only between sites with like neighbours, and to about 0.03 electron. In our tests such counts followed large changes of a gradient, but not always those of about 10%.", "Where the asymmetry is near 1, Vzz's sign and axis say little.", "The remaining notes are on the crystal's structure and ground state.", "Its volume ends 7% smaller than in the measured structure from which it began. The calculation leaves out thermal and zero-point expansion.", "In our tests on crystals of molecules, so narrow a gap in r²SCAN+rVV10 was typically 25 to 40% narrower than HSE06's, which may itself be too narrow."]}, "run_times": {"this_property": ["r²SCAN+rVV10 single point with electric field gradients (40 atoms, 112 k-points): 9 s on 16 vCPUs (AMD EPYC).", "r²SCAN+rVV10 single point (40 atoms, 112 k-points): 52 s on 16 vCPUs (Intel Xeon).", "Together these used 16 vCPU-minutes."]}}